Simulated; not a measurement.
{"formula": "Ni5RuZn6", "space_group": "Cmmm", "property": "optical response and colour of a metal", "method": {"name": "r²SCAN", "program": "dft", "known_error": "In our tests on 21 metals, its reflectance near 633 nm missed the measured one by 4 percentage points in the median, but by 19 to 28 in copper, TiN and AuAl₂, and in an earlier test by 38 in VN."}, "notes": ["The spectrum is that of independent particles, without local fields or spin–orbit coupling. The free electrons' damping isn't calculated, but taken as 0.1 eV. The transitions between bands are smeared by 0.1 eV, and their lifetimes, which would smooth peaks and dips, are left out.", "A reflectance is a flat surface's at normal incidence, and the colour is that of its mirror reflection in daylight. They and ε are means over polarisations. The film is free-standing and has that mean ε, and the sunlight is AM1.5G. The sphere is far smaller than the wavelength, and a value for a range is a mean over photon energy.", "The lowest plasmon is taken as the first energy at which ε₁ rises through zero with an ε₂ under 2, or under 5 if that zero is sharp. The strongest peak of energy loss can lie far higher. Over 8 eV ε₁ often grazes zero, so the plasmon can be many eV wide, and another zero could have counted. Its energy hasn't been tested against measurement."], "values": {"unscreened_plasma_energy_of_free_electrons_eV": 4.48, "least_unscreened_plasma_energy_over_polarisations_eV": 4.23, "polarisation_of_plasmon_and_onset": "along a", "lowest_plasmon_eV": 14.25, "interband_onset_eV": null, "reflectance_percent": {"450 nm": 50, "550 nm": 58, "633 nm": 59, "650 nm": 59}, "permittivity_at_633_nm": {"ε1": -5.4, "ε2": 19}, "interband_ε2": {"0.5 eV": 53, "0.75 eV": 47, "1 eV": 34, "1.25 eV": 30, "1.5 eV": 26, "2 eV": 18, "3 eV": 8.4, "5 eV": 9.9}, "plasmonic_quality_−ε1/ε2_at_633_nm": 0.29, "colour_CIELAB": {"L*": 80, "a*": -1, "b*": 7, "C*": 7}, "sunlight_absorbed_by_an_opaque_piece_percent": 40, "daylight_through_a_10_nm_film_percent": 27, "width_of_hyperbolic_range_eV": 0.0, "absorption_of_a_small_sphere_in_water_um2_per_um3": {"400 to 700 nm": 22, "700 to 1350 nm": 5.2}, "mean_interband_ε2_from_800_to_2500_nm": 37}, "structure": {"cell": {"a": 4.037, "b": 12.096, "c": 5.836}, "sites": [["Ni", "2a", 0, 0, 0], ["Ni", "4i", 0, 0.3327, 0], ["Ni", "4j", 0, 0.3329, 0.5], ["Ru", "2d", 0, 0, 0.5], ["Zn", "4l", 0, 0.5, 0.2413], ["Zn", "8n", 0, 0.1694, 0.2468]], "relaxed_in": "r²SCAN", "starting_structure": "a calculated one from the Alexandria database"}, "ground_state": {"method": "r²SCAN", "program": "dft", "energy_above_hull_meV_per_atom": 23, "magnetic_order": "none"}, "notes_on_the_results": {"notes": ["The free electrons' plasma energy is 4.48 eV (4.8 along a, 4.2 along b and 4.4 along c). The plasmon is given for light polarised along a, where the crystal conducts best. That polarisation's ε₁ first rises through zero at 3.28 eV, but with an ε₂ of 7.1 that is too damped to count as a plasmon. The lowest zero that is sharp, or has little loss, is the plasmon at 14.25 eV.", "Up to 8 eV, the mean ε₂ of the transitions between bands has a local peak of 11 at 4.3 eV. For light polarised along a, the ε₂ of the transitions between bands is already over 1 at 0.3 eV, the lowest energy that is looked at, so no onset is given. A clear window, in which it stays under 1 just above the plasmon, is looked for only where the plasmon lies under 5 eV.", "At 633 nm, depending on the polarisation, it reflects 57% along a, 58% along b and 62% along c, a contrast of 5 points.", "Between 0.5 and 5 eV, a small sphere of it in water absorbs with its most prominent peak at 3.20 eV, where its cross-section for each volume is 41 μm² per μm³ and ε is −0.93 + 7.5i for the polarisation that absorbs most. By 5 eV that cross-section has risen further, to 53. The sphere's plasmon needs ε₁ near −3.5 and a small ε₂.", "From 4.36 eV to 4.57 eV, ε₁ is negative for one polarisation and positive for another, and that is the widest of several such stretches. But to count as hyperbolic it has to be larger in size than ε₂ in both, and no such range is 0.05 eV wide. Within that stretch it comes nearest at 4.44 eV, where ε is 2.1 + 11i along a, 1.7 + 10i along b and −0.24 + 10i along c."]}, "run_times": {"this_property": ["r²SCAN single point with independent-particle optics (12 atoms, 432 k-points, 216-point k-mesh for the optics, 168 bands, k·p interpolation between the k-points): 2.5 min on 4 vCPUs (AMD EPYC)."]}}